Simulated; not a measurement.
{"series": "Light atoms in amorphous Ti₆₀Ni₄₀", "what_changes": "the guest", "about": "These values are gathered from the members' own records, and the series may have further members that aren't given here. A pair of members is compared in the methods that have both. The methods disagree on it if two put it in opposite orders, each by more than any stated margin, and it's otherwise too close to tell if one is within that margin. Signs are counted likewise. A percentage is null where the mean size is within the margin. Agreement between methods doesn't show that they're right.", "quantities": [{"quantity": "the solution energy at a cell's lowest site, from the element's gas (or diamond, or α-boron), in eV", "methods_and_checks": [{"for": ["H"], "about": "Plane-wave PAW DFT in VASP 6.6.1, as means over periodic cells of 100 to 120 atoms that learned potentials quenched. The learned potential PET-MAD-S 1.6 mapped the guest's sites and hops. r²SCAN chose among them, and relaxed the lowest site and the highest saddle. PBEsol and RPBE are single points on those structures, scaled to their own volumes of the host, and may themselves prefer others. No value includes vibrations, and the search can miss a lower site or chain. Between the cells of one glass, the activation energy of diffusion has a standard deviation of about 15%. The solution energy's is 0.06 eV for H in alloys and 0.2 eV in nitrides and carbides (of a typical 0.4 eV), 0.2 to 0.3 eV for N, O and F (about 10%), 0.3 to 0.4 eV for B, C and Cl (35 to 50%), and 0.2, 0.45 and 0.7 eV for He, S and Ar (about 20%). Br's is 0.7 eV, as large as its typical value. A smaller difference between two hosts may be chance. Its check against measurements missed. With zero-point terms, the main method's activation energies for H's hops in Pd–Si, Pd–Cu–Si and Fe–Ni–B were off by +32, +43 and −3%, or 26% on average, for a mark of 25% that was set beforehand. Four of those six measurements are of local hops, and against the two of long-range diffusion ours are about 50 and 80% too high. Near room temperature D was too low in all four glasses, by about 4 times (Fe–Ni–B), 30 (Pd–Si), several hundred or more (Ni–P) and 10⁵ (Ni–Zr, whose samples had less Zr and a few per cent of H). As effective barriers those are 34% too high on average, for the same mark, and their differences between the glasses were worse than a guess of none. In Pd–Si, r²SCAN's solution energy matched one that we derived from an isotherm, which is unsure by about 30%, while PBEsol's was 140% deeper and RPBE's about zero. The measured Fe–Ni glasses mostly had P or Mo too. A sample's H may fill its deepest sites, and against heavily loaded Ni–Zr and Ti–Ni our activation energies are about 70% higher."}, {"for": ["B"], "about": "Plane-wave PAW DFT in VASP 6.6.1, as means over periodic cells of 100 to 120 atoms that learned potentials quenched. The learned potential PET-MAD-S 1.6 mapped the guest's sites and hops. r²SCAN chose among them, and relaxed the lowest site and the highest saddle. PBEsol and RPBE are single points on those structures, scaled to their own volumes of the host, and may themselves prefer others. No value includes vibrations, and the search can miss a lower site or chain. Between the cells of one glass, the activation energy of diffusion has a standard deviation of about 15%. The solution energy's is 0.06 eV for H in alloys and 0.2 eV in nitrides and carbides (of a typical 0.4 eV), 0.2 to 0.3 eV for N, O and F (about 10%), 0.3 to 0.4 eV for B, C and Cl (35 to 50%), and 0.2, 0.45 and 0.7 eV for He, S and Ar (about 20%). Br's is 0.7 eV, as large as its typical value. A smaller difference between two hosts may be chance. Its check against one experiment passed, which shows little. For B in a Ti–Ni glass, r²SCAN's activation energy of diffusion was 19% too low, and the effective barrier from D at 644 K was 3% too high, for marks of 25% that were set beforehand. That measurement was known to us, and the glass's own atoms probably move with the B. No other host or quantity was checked."}, {"for": ["O"], "about": "Plane-wave PAW DFT in VASP 6.6.1, as means over periodic cells of 100 to 120 atoms that learned potentials quenched. The learned potential PET-MAD-S 1.6 mapped the guest's sites and hops. r²SCAN chose among them, and relaxed the lowest site and the highest saddle. PBEsol and RPBE are single points on those structures, scaled to their own volumes of the host, and may themselves prefer others. No value includes vibrations, and the search can miss a lower site or chain. Between the cells of one glass, the activation energy of diffusion has a standard deviation of about 15%. The solution energy's is 0.06 eV for H in alloys and 0.2 eV in nitrides and carbides (of a typical 0.4 eV), 0.2 to 0.3 eV for N, O and F (about 10%), 0.3 to 0.4 eV for B, C and Cl (35 to 50%), and 0.2, 0.45 and 0.7 eV for He, S and Ar (about 20%). Br's is 0.7 eV, as large as its typical value. A smaller difference between two hosts may be chance. This sort of case hasn't been checked against measurements. For H in metallic glasses, the same calculation mostly gave barriers that were too high, by 30 to 80%, and too low a D."}], "members": [{"member": "H", "r²SCAN": -0.79, "PBEsol": -0.89, "RPBE": -0.59}, {"member": "B", "note": "Its record lists doubts.", "r²SCAN": -1.37, "PBEsol": -1.43, "RPBE": -1.24}, {"member": "O", "r²SCAN": -5.88, "PBEsol": -5.74, "RPBE": -4.95}], "agreement": {"margin": 0.05, "all methods": {"on_each_member's_sign": {"agree": 3, "disagree": 0}, "on_each_pair's_order": {"agree": 3, "disagree": 0}}, "PBEsol against r²SCAN": {"on_each_member's_sign": {"agree": 3, "disagree": 0}, "on_each_pair's_order": {"agree": 3, "disagree": 0}, "mean_difference": -0.00667, "mean_absolute_difference_as_percent_of_the_mean_size": 3.7, "mean_absolute_difference_in_changes_between_members_as_percent_of_their_mean_size": 4.7}, "RPBE against r²SCAN": {"on_each_member's_sign": {"agree": 3, "disagree": 0}, "on_each_pair's_order": {"agree": 3, "disagree": 0}, "mean_difference": 0.42, "mean_absolute_difference_as_percent_of_the_mean_size": 15.7, "mean_absolute_difference_in_changes_between_members_as_percent_of_their_mean_size": 15.7}}}, {"quantity": "the activation energy of permeation: the highest saddle on the lowest endless chain, from the element's gas (or diamond, or α-boron), in eV", "methods_and_checks": [{"for": ["H"], "about": "Plane-wave PAW DFT in VASP 6.6.1, as means over periodic cells of 100 to 120 atoms that learned potentials quenched. The learned potential PET-MAD-S 1.6 mapped the guest's sites and hops. r²SCAN chose among them, and relaxed the lowest site and the highest saddle. PBEsol and RPBE are single points on those structures, scaled to their own volumes of the host, and may themselves prefer others. No value includes vibrations, and the search can miss a lower site or chain. Between the cells of one glass, the activation energy of diffusion has a standard deviation of about 15%. The solution energy's is 0.06 eV for H in alloys and 0.2 eV in nitrides and carbides (of a typical 0.4 eV), 0.2 to 0.3 eV for N, O and F (about 10%), 0.3 to 0.4 eV for B, C and Cl (35 to 50%), and 0.2, 0.45 and 0.7 eV for He, S and Ar (about 20%). Br's is 0.7 eV, as large as its typical value. A smaller difference between two hosts may be chance. Its check against measurements missed. With zero-point terms, the main method's activation energies for H's hops in Pd–Si, Pd–Cu–Si and Fe–Ni–B were off by +32, +43 and −3%, or 26% on average, for a mark of 25% that was set beforehand. Four of those six measurements are of local hops, and against the two of long-range diffusion ours are about 50 and 80% too high. Near room temperature D was too low in all four glasses, by about 4 times (Fe–Ni–B), 30 (Pd–Si), several hundred or more (Ni–P) and 10⁵ (Ni–Zr, whose samples had less Zr and a few per cent of H). As effective barriers those are 34% too high on average, for the same mark, and their differences between the glasses were worse than a guess of none. In Pd–Si, r²SCAN's solution energy matched one that we derived from an isotherm, which is unsure by about 30%, while PBEsol's was 140% deeper and RPBE's about zero. The measured Fe–Ni glasses mostly had P or Mo too. A sample's H may fill its deepest sites, and against heavily loaded Ni–Zr and Ti–Ni our activation energies are about 70% higher."}, {"for": ["B"], "about": "Plane-wave PAW DFT in VASP 6.6.1, as means over periodic cells of 100 to 120 atoms that learned potentials quenched. The learned potential PET-MAD-S 1.6 mapped the guest's sites and hops. r²SCAN chose among them, and relaxed the lowest site and the highest saddle. PBEsol and RPBE are single points on those structures, scaled to their own volumes of the host, and may themselves prefer others. No value includes vibrations, and the search can miss a lower site or chain. Between the cells of one glass, the activation energy of diffusion has a standard deviation of about 15%. The solution energy's is 0.06 eV for H in alloys and 0.2 eV in nitrides and carbides (of a typical 0.4 eV), 0.2 to 0.3 eV for N, O and F (about 10%), 0.3 to 0.4 eV for B, C and Cl (35 to 50%), and 0.2, 0.45 and 0.7 eV for He, S and Ar (about 20%). Br's is 0.7 eV, as large as its typical value. A smaller difference between two hosts may be chance. Its check against one experiment passed, which shows little. For B in a Ti–Ni glass, r²SCAN's activation energy of diffusion was 19% too low, and the effective barrier from D at 644 K was 3% too high, for marks of 25% that were set beforehand. That measurement was known to us, and the glass's own atoms probably move with the B. No other host or quantity was checked."}, {"for": ["O"], "about": "Plane-wave PAW DFT in VASP 6.6.1, as means over periodic cells of 100 to 120 atoms that learned potentials quenched. The learned potential PET-MAD-S 1.6 mapped the guest's sites and hops. r²SCAN chose among them, and relaxed the lowest site and the highest saddle. PBEsol and RPBE are single points on those structures, scaled to their own volumes of the host, and may themselves prefer others. No value includes vibrations, and the search can miss a lower site or chain. Between the cells of one glass, the activation energy of diffusion has a standard deviation of about 15%. The solution energy's is 0.06 eV for H in alloys and 0.2 eV in nitrides and carbides (of a typical 0.4 eV), 0.2 to 0.3 eV for N, O and F (about 10%), 0.3 to 0.4 eV for B, C and Cl (35 to 50%), and 0.2, 0.45 and 0.7 eV for He, S and Ar (about 20%). Br's is 0.7 eV, as large as its typical value. A smaller difference between two hosts may be chance. This sort of case hasn't been checked against measurements. For H in metallic glasses, the same calculation mostly gave barriers that were too high, by 30 to 80%, and too low a D."}], "members": [{"member": "H", "r²SCAN": -0.16, "PBEsol": -0.27, "RPBE": 0.03}, {"member": "B", "note": "Its record lists doubts.", "r²SCAN": 0.37, "PBEsol": 0.33, "RPBE": 0.35}, {"member": "O", "r²SCAN": -3.64, "PBEsol": -3.53, "RPBE": -3.01}], "agreement": {"margin": 0.05, "all methods": {"on_each_member's_sign": {"agree": 2, "disagree": 0, "too_close_to_tell": 1}, "on_each_pair's_order": {"agree": 3, "disagree": 0}}, "PBEsol against r²SCAN": {"on_each_member's_sign": {"agree": 3, "disagree": 0}, "on_each_pair's_order": {"agree": 3, "disagree": 0}, "mean_difference": -0.0133, "mean_absolute_difference_as_percent_of_the_mean_size": 6.2, "mean_absolute_difference_in_changes_between_members_as_percent_of_their_mean_size": 5.5}, "RPBE against r²SCAN": {"on_each_member's_sign": {"agree": 2, "disagree": 0, "too_close_to_tell": 1}, "on_each_pair's_order": {"agree": 3, "disagree": 0}, "mean_difference": 0.267, "mean_absolute_difference_as_percent_of_the_mean_size": 20.1, "mean_absolute_difference_in_changes_between_members_as_percent_of_their_mean_size": 16.2}}}, {"quantity": "the activation energy of diffusion: the highest saddle on the lowest endless chain, over the lowest site, in eV", "methods_and_checks": [{"for": ["H"], "about": "Plane-wave PAW DFT in VASP 6.6.1, as means over periodic cells of 100 to 120 atoms that learned potentials quenched. The learned potential PET-MAD-S 1.6 mapped the guest's sites and hops. r²SCAN chose among them, and relaxed the lowest site and the highest saddle. PBEsol and RPBE are single points on those structures, scaled to their own volumes of the host, and may themselves prefer others. No value includes vibrations, and the search can miss a lower site or chain. Between the cells of one glass, the activation energy of diffusion has a standard deviation of about 15%. The solution energy's is 0.06 eV for H in alloys and 0.2 eV in nitrides and carbides (of a typical 0.4 eV), 0.2 to 0.3 eV for N, O and F (about 10%), 0.3 to 0.4 eV for B, C and Cl (35 to 50%), and 0.2, 0.45 and 0.7 eV for He, S and Ar (about 20%). Br's is 0.7 eV, as large as its typical value. A smaller difference between two hosts may be chance. Its check against measurements missed. With zero-point terms, the main method's activation energies for H's hops in Pd–Si, Pd–Cu–Si and Fe–Ni–B were off by +32, +43 and −3%, or 26% on average, for a mark of 25% that was set beforehand. Four of those six measurements are of local hops, and against the two of long-range diffusion ours are about 50 and 80% too high. Near room temperature D was too low in all four glasses, by about 4 times (Fe–Ni–B), 30 (Pd–Si), several hundred or more (Ni–P) and 10⁵ (Ni–Zr, whose samples had less Zr and a few per cent of H). As effective barriers those are 34% too high on average, for the same mark, and their differences between the glasses were worse than a guess of none. In Pd–Si, r²SCAN's solution energy matched one that we derived from an isotherm, which is unsure by about 30%, while PBEsol's was 140% deeper and RPBE's about zero. The measured Fe–Ni glasses mostly had P or Mo too. A sample's H may fill its deepest sites, and against heavily loaded Ni–Zr and Ti–Ni our activation energies are about 70% higher."}, {"for": ["B"], "about": "Plane-wave PAW DFT in VASP 6.6.1, as means over periodic cells of 100 to 120 atoms that learned potentials quenched. The learned potential PET-MAD-S 1.6 mapped the guest's sites and hops. r²SCAN chose among them, and relaxed the lowest site and the highest saddle. PBEsol and RPBE are single points on those structures, scaled to their own volumes of the host, and may themselves prefer others. No value includes vibrations, and the search can miss a lower site or chain. Between the cells of one glass, the activation energy of diffusion has a standard deviation of about 15%. The solution energy's is 0.06 eV for H in alloys and 0.2 eV in nitrides and carbides (of a typical 0.4 eV), 0.2 to 0.3 eV for N, O and F (about 10%), 0.3 to 0.4 eV for B, C and Cl (35 to 50%), and 0.2, 0.45 and 0.7 eV for He, S and Ar (about 20%). Br's is 0.7 eV, as large as its typical value. A smaller difference between two hosts may be chance. Its check against one experiment passed, which shows little. For B in a Ti–Ni glass, r²SCAN's activation energy of diffusion was 19% too low, and the effective barrier from D at 644 K was 3% too high, for marks of 25% that were set beforehand. That measurement was known to us, and the glass's own atoms probably move with the B. No other host or quantity was checked."}, {"for": ["O"], "about": "Plane-wave PAW DFT in VASP 6.6.1, as means over periodic cells of 100 to 120 atoms that learned potentials quenched. The learned potential PET-MAD-S 1.6 mapped the guest's sites and hops. r²SCAN chose among them, and relaxed the lowest site and the highest saddle. PBEsol and RPBE are single points on those structures, scaled to their own volumes of the host, and may themselves prefer others. No value includes vibrations, and the search can miss a lower site or chain. Between the cells of one glass, the activation energy of diffusion has a standard deviation of about 15%. The solution energy's is 0.06 eV for H in alloys and 0.2 eV in nitrides and carbides (of a typical 0.4 eV), 0.2 to 0.3 eV for N, O and F (about 10%), 0.3 to 0.4 eV for B, C and Cl (35 to 50%), and 0.2, 0.45 and 0.7 eV for He, S and Ar (about 20%). Br's is 0.7 eV, as large as its typical value. A smaller difference between two hosts may be chance. This sort of case hasn't been checked against measurements. For H in metallic glasses, the same calculation mostly gave barriers that were too high, by 30 to 80%, and too low a D."}], "members": [{"member": "H", "r²SCAN": 0.64, "PBEsol": 0.62, "RPBE": 0.61}, {"member": "B", "note": "Its record lists doubts.", "r²SCAN": 1.74, "PBEsol": 1.76, "RPBE": 1.59}, {"member": "O", "r²SCAN": 2.24, "PBEsol": 2.21, "RPBE": 1.94}], "agreement": {"margin": 0.05, "all methods": {"on_each_member's_sign": {"agree": 3, "disagree": 0}, "on_each_pair's_order": {"agree": 3, "disagree": 0}}, "PBEsol against r²SCAN": {"on_each_member's_sign": {"agree": 3, "disagree": 0}, "on_each_pair's_order": {"agree": 3, "disagree": 0}, "mean_difference": -0.01, "mean_absolute_difference_as_percent_of_the_mean_size": 1.5, "mean_absolute_difference_in_changes_between_members_as_percent_of_their_mean_size": 3.1}, "RPBE against r²SCAN": {"on_each_member's_sign": {"agree": 3, "disagree": 0}, "on_each_pair's_order": {"agree": 3, "disagree": 0}, "mean_difference": -0.16, "mean_absolute_difference_as_percent_of_the_mean_size": 10.4, "mean_absolute_difference_in_changes_between_members_as_percent_of_their_mean_size": 16.9}}}]}